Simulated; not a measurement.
{"formula": "Sm2Fe3Si5", "space_group": "P4/mnc", "property": "magnetic moments under pressure", "method": {"name": "r²SCAN, from cells of slightly less and more volume with the shape and atoms relaxed, at 0 K", "program": "our DFT code", "known_error": "In our tests of r²SCAN on three strongly magnetic metals, the net moment's fall with pressure was within 12% of the measured one in two of them, but three times too small in YFe₂, and in 29 crystals whose d ln m/d ln V was 1 or more, another meta-GGA found no magnetic order in half, and typically differed by a factor of two in the rest; none of those tests used our PAW files with 4f in the core."}, "notes": ["The remaining notes are on the crystal's structure and ground state.", "Sm is calculated as trivalent, with its 4f electrons held in the core, so their moment and levels are left out. Its PAW file is pslibrary's, regenerated with an added f projector that was set by agreement with VASP.", "r²SCAN puts the magnetic metals Cr, Fe and Co too low in energy beside many of their compounds, so one that has been made can seem unstable, most of all where that element is among its competing phases.", "r²SCAN can give a metal moments that are too large, or that the real one lacks, and can choose the wrong order."], "caution": "The crystal's structure or ground state is in some doubt; see the notes after the results.", "structure": {"cell": {"a": 10.403, "c": 5.614}, "sites": [["Sm", "8h", 0.0683, 0.2364, 0], ["Fe", "4d", 0, 0.5, 0.25], ["Fe", "8h", 0.3527, 0.624, 0], ["Si", "4e", 0, 0, 0.2845], ["Si", "8g", 0.1776, 0.6776, 0.25], ["Si", "8h", 0.1784, 0.4823, 0]], "relaxed_in": "r²SCAN", "starting_structure": "a calculated one from the Materials Project"}, "values": {"log_moment_slope_with_log_volume": 6.11, "hydrostatic_bulk_modulus_GPa": 122}, "ground_state": {"method": "r²SCAN", "program": "our DFT code", "energy_above_hull_meV_per_atom": 22, "magnetic_order_without_4f_moments": "antiferromagnetic", "kind_of_order_is_decided_in_this_method": false}, "notes_on_the_results": {"notes": ["With 2% less and more volume (steps of 0.02 in ln V), and the shape and atoms relaxed, in the same magnetic order, the pressure changes by +2.58 and −2.32 GPa, which is a bulk modulus of 122 GPa. Each 1% of volume changes a by 0.30% and c by 0.40%.", "The integral of the spin density's size, which is 0.38 μB per atom, changes by −12.43% when squeezed and by +12.00% when stretched, so d ln m/d ln V is 6.11.", "The remaining notes are on the crystal's structure and ground state.", "The magnetic order is undecided, since the lowest states are too close to rank with confidence.", "In its magnetic order, a distortion shifts atoms by up to 0.02 Å, which is averaged out in the structure that is given."]}, "run_times": {"this_property": ["Our DFT code, r²SCAN relaxation in a fixed cell, 7 runs (40 atoms, 160 k-points, spin-polarised): from 10 min (2 steps) to 19 min (4 steps) on 16 vCPUs (Intel Xeon), summing to 98 min."]}}